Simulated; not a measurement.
{"formula": "AgGaO2", "space_group": "R-3m", "property": "relaxed structure and ground state", "method": {"name": "vdW-DF2", "program": "VASP 6.6.1", "in_general": "The crystal is relaxed with density functional theory in VASP, a plane-wave PAW code, using vdW-DF2, a nonlocal van der Waals functional, with spin. DFT starts from a learned potential's guess (PET-MAD or PET-OMat) where that lies near the starting structure, and from the starting structure too where the guess goes far. A few collinear magnetic orders are tried wherever a moment survives, and the relaxation keeps the starting symmetry unless such an order lowers it. All this is at 0 K, for perfectly ordered crystals, without zero-point energy, spin–orbit coupling or a Hubbard U. VASP gives the energies, forces and stresses, and our own optimiser moves the atoms and the cell, with the stress corrected for the finite cutoff."}, "structure": {"cell": {"a": 3.106, "c": 19.174}, "sites": [["Ag", "3a", 0, 0, 0], ["Ga", "3b", 0, 0, 0.5], ["O", "6c", 0, 0, 0.1133]], "relaxed_in": "vdW-DF2", "starting_structure": "a calculated one from the Open Quantum Materials Database", "before_relaxation": {"space_group": "R-3m", "cell": {"a": 2.991, "c": 18.741}, "sites": [["Ag", "3a", 0, 0, 0], ["Ga", "3b", 0, 0, 0.5], ["O", "6c", 0, 0, 0.1125]]}}, "values": {"volume_Å3_per_atom": 13.35, "density_g_per_cm3": 6.52, "formation_energy_eV_per_atom": -1.361, "band_gap_eV": 0.41, "least_direct_gap_eV": 1.35, "magnetic_order": "none"}, "notes_on_the_results": {"notes": ["Relaxed AgGaO₂: space group R-3m, 4 atoms in the primitive cell, 13.35 Å³ per atom, 6.52 g/cm³", "Neighbours: Ag has 2 O at 2.17 Å (180° apart) and 6 Ag at 3.11 Å. Ga has 6 O at 2.06 Å [GaO₆ octahedron, angles 82 to 98°]. O has 3 Ga at 2.06 Å and 1 Ag at 2.17 Å. The shortest Ga–Ga distance is 3.11 Å and Ag–Ga 3.66 Å.", "Formation energy: −1.361 eV per atom, from fcc Ag (space group Fm-3m), α-Ga (space group Cmce) and O₂ molecules.", "Magnetism: no moments. No lower state came from starting with parallel or opposed spins.", "Band gap (vdW-DF2): 0.41 eV, indirect, from the zone-boundary point k = (0, 0.5, 1) to Γ. The least direct gap is 1.35 eV, at Γ. Here k is in the reciprocal axes of the conventional cell."]}, "run_times": {"this_calculation": ["VASP, vdW-DF2 single point, 6 runs: from 23 s (4 atoms, 200 k-points, light settings) to 48 s (4 atoms, 400 k-points) on 16 vCPUs (AMD EPYC), summing to 3.3 min.", "The learned potential PET-OMat, finite-difference Hessian to precondition DFT's relaxation, 2 runs (4 atoms): 10 to 11 s each on 4 vCPUs (AMD EPYC).", "VASP, vdW-DF2 relaxation, 2 runs (4 atoms, 3 steps): 81 s (256 k-points) and 84 s (432 k-points) on 16 vCPUs (AMD EPYC).", "VASP, vdW-DF2 single point with band energies (4 atoms, 400 k-points, bands at 301 k-points): 61 s on 16 vCPUs (AMD EPYC).", "Together these used 1.9 vCPU-hours."]}}